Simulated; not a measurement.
{"reaction": "YCp3(OMe2) → YCp3 + Me2O", "what": "Loss of OMe2 from tris(cyclopentadienyl)(dimethyl ether)yttrium as a neutral molecule, in the gas", "ligands": {"Cp": "cyclopentadienyl", "OMe2": "dimethyl ether"}, "about": "Each species is calculated as one uncharged molecule in vacuum, in its lowest form found, whatever its form in a real solid, liquid or vapour. Molecules are chosen to fill series, and some have never been made.", "series": ["Loss of L from YCp3L as a neutral molecule, in the gas"], "method": {"program": "The DFT code, in Gaussian basis sets, with all electrons and scalar relativity (X2C).", "structures": "Shapes, conformers and spins were searched with the learned potential OrbMol-v2. The lowest few of each spin were then relaxed in PBE0-D3(BJ), which also gave the harmonic vibrations. That used x2c-TZVPPall on C and H, and the energies' basis on other atoms.", "energies": "Single points on those structures, each with a search for lower electronic states, in x2c-TZVPPall (quadruple zeta from K on) with added diffuse functions, and with no counterpoise correction. Open shells are unrestricted, and so is a singlet where that lowers it. Each species has the spin that is lowest in ωB97M-V, which is the main method. ωB97M(2) is a double hybrid.", "CCSD(T)": "On restricted Hartree–Fock orbitals, in x2c-TZVPPall, plus MP2's change on going to x2c-QZVPPall with added diffuse functions. Hf to Hg instead have cc-pwCVTZ-PP and cc-pwCVQZ-PP, with core potentials. The valence is correlated, with any shells just under it, and the rest is frozen. It isn't extrapolated to a complete basis.", "thermal_terms": "An ideal gas at 1 bar, of rigid rotors with PBE0-D3(BJ)'s unscaled harmonic vibrations. The entropy of modes under about 100 cm⁻¹ is damped by Grimme's formula. Only one conformer counts, so entropies and free energies of floppy molecules are rough. All the methods share these terms, and the spin–orbit shift.", "charges_and_bond_orders": "Intrinsic charges and spin populations come from the DFT code's own form of intrinsic atomic orbitals, and bond orders are Wiberg–Mayer indices in similar orbitals.", "spin_orbit_coupling": "Its shift is that of self-consistent two-component PBE0, in a triple-zeta basis with spin–orbit core potentials on heavy atoms. A light degenerate radical has its first-order lowering instead, and a free F, Cl or Br atom has its hydride's shift plus that lowering (an atom's from the DFT code's built-in PBE atom)."}, "check_against_measurements": "This reaction counts as unchecked, as the check had too few cases like it. On 25 measured binding enthalpies of neutral ligands (mostly CO on transition metals, and amines and ethers on group 13), ωB97M-V is off by a mean of 13 kJ/mol (12%), and misses the marks that were set beforehand.", "check_of_the_search": "Of 139 random reactions that were searched again, with 2.5 times the effort and other random starts, 0 of 263 species and 2 of 32 saddles came out over 4 kJ/mol lower. The largest fall in a barrier was 41 kJ/mol (13%). The reaction enthalpies moved by a mean of 0.1 kJ/mol (0.04%). That leaves out 1 whose repeat hadn't ended.", "products_less_reactants": {"enthalpy_at_298_K_kJ_per_mol": {"ωB97M-V": 54.3, "PBE0-D3(BJ)": 42.7, "r²SCAN-D4": 47.9, "ωB97M(2)": 52.4, "CCSD(T)": 54.7}, "agreement": "The 5 values agree on its sign. They span 12 kJ/mol, or 22% of ωB97M-V's.", "its_parts_kJ_per_mol": {"ωB97M-V electronic energy": 61.9, "spin–orbit shift": 0.0, "PBE0-D3(BJ) zero-point energy": -7.0, "heating to 298 K": -0.7}, "PBE0-D3(BJ)_entropy_at_298_K_J_per_mol_K": 152, "ωB97M-V_Gibbs_energy_at_1_bar_kJ_per_mol": {"298 K": 9, "500 K": -22, "700 K": -53}, "D3(BJ)_dispersion's_part_of_PBE0's_value_kJ_per_mol": 26.1}, "the_broken_bond_in_PBE0-D3(BJ)": {"ligand": "OMe2", "distances_Å": {"Y–O": 2.55}, "bond_order": 0.24, "relaxed_force_constant_N_per_m": 36, "ligand's_intrinsic_charge_e": 0.13, "ligand's_Bader_charge_e": 0.01, "electronic_energy_to_part_the_unrelaxed_fragments_kJ_per_mol": 74, "their_relaxation_afterwards_kJ_per_mol": {"the rest": -22, "the ligand": -2}}, "ceilings_on_the_rate": {"method": "A rough ceiling, as no path was searched: the equilibrium constant, times the rate at which the two products would rejoin if every collision of hard spheres 5 Å across did so, and at most kT/h. A barrier to rejoining, a change of spin or the need to line up makes the real rate lower, perhaps by powers of ten. It's the forward rate alone, in the high-pressure limit, so a small molecule at a reactor's pressure can be far slower, and a surface far faster. The rates aren't checked against measurements, and an error of 10 kJ/mol changes one 8-fold at 300 °C. The methods share their entropies, whose error can be tenfold too, and isn't in the spread.", "200 °C": {"log10_of_the_rate_per_s": {"ωB97M-V": 11.8, "PBE0-D3(BJ)": 13.0, "r²SCAN-D4": 12.5, "ωB97M(2)": 12.0, "CCSD(T)": 11.7}, "spread_across_methods_in_powers_of_ten": 1.2, "at the cap that kT/h sets": ["PBE0-D3(BJ)"], "in_ωB97M-V": {"set_by": "the products' parting", "ΔH_kJ_per_mol": 52, "log10_of_the_prefactor_of_exp(−ΔH/RT)_per_s": 17.5}}, "300 °C": {"log10_of_the_rate_per_s": {"ωB97M-V": 12.8, "PBE0-D3(BJ)": 13.1, "r²SCAN-D4": 13.1, "ωB97M(2)": 13.0, "CCSD(T)": 12.8}, "spread_across_methods_in_powers_of_ten": 0.3, "at the cap that kT/h sets": ["PBE0-D3(BJ)", "r²SCAN-D4"], "in_ωB97M-V": {"set_by": "the products' parting", "ΔH_kJ_per_mol": 50, "log10_of_the_prefactor_of_exp(−ΔH/RT)_per_s": 17.3}}, "400 °C": "In every method it's at the cap that kT/h sets, 10^13.1 per s, so the energies don't limit it."}, "species": [{"species": "YCp3(OMe2)", "name": "tris(cyclopentadienyl)(dimethyl ether)yttrium", "formula": "C17H21OY", "spin": "singlet", "starts_relaxed": {"by the learned potential": 48, "by DFT, until clearly higher": 1}, "in_PBE0-D3(BJ)": {"bonds_to_the_centre": [{"ligand": "Cp", "count": 2, "binds": "by 5 of its 5 possible donor atoms", "distances_Å": {"Y–C": [2.678, 2.691, 2.72, 2.733, 2.746]}, "sum_of_those_bonds'_orders": 0.95, "ligand's_intrinsic_charge_e": -0.45}, {"ligand": "Cp", "count": 1, "binds": "by 5 of its 5 possible donor atoms", "distances_Å": {"Y–C": [2.69, 2.702, 2.705, 2.712, 2.743]}, "sum_of_those_bonds'_orders": 0.95, "ligand's_intrinsic_charge_e": -0.45}, {"ligand": "OMe2", "count": 1, "distances_Å": {"Y–O": 2.55}, "bond_order": 0.24, "relaxed_force_constant_N_per_m": 36, "ligand's_intrinsic_charge_e": 0.13}], "angles_degrees": {"Cp–Y–Cp": [117, 118, 119], "Cp–Y–O": [96, 99, 101]}, "centre's_charge_e": {"intrinsic": 1.22, "Bader": 1.98}, "dipole_moment_D": 4.03, "highest_filled_level_eV": -5.33, "orbital_gap_eV": 4.88, "zero_point_energy_kJ_per_mol": 877.8, "entropy_at_298_K_J_per_mol_K": 597, "strongest_harmonic_infrared_bands_[cm⁻¹,km/mol]": [[775, 91], [787, 237], [797, 333], [959, 80], [3029, 89]], "atoms_Å": "Y 0.000 0.000 0.000; C 2.344 -1.341 -0.322; C 1.780 -1.325 -1.617; C 0.629 -2.122 -1.603; C 0.461 -2.622 -0.294; C 1.536 -2.156 0.488; H 3.257 -0.852 -0.017; H 2.182 -0.817 -2.481; H -0.018 -2.308 -2.445; H -0.326 -3.284 0.039; H 1.712 -2.390 1.525; C -2.593 0.893 0.010; C -2.655 -0.513 0.064; C -2.212 -1.013 -1.176; C -1.826 0.073 -1.974; C -2.062 1.259 -1.233; H -2.881 1.570 0.797; H -3.026 -1.102 0.890; H -2.170 -2.054 -1.454; H -1.452 0.008 -2.985; H -1.906 2.274 -1.569; C -0.321 1.938 1.873; C 1.069 1.904 1.653; C 1.562 0.678 2.132; C 0.471 -0.055 2.640; C -0.690 0.728 2.486; H -0.978 2.756 1.619; H 1.651 2.708 1.228; H 2.591 0.353 2.119; H 0.517 -1.029 3.103; H -1.685 0.447 2.796; C 0.853 2.034 -2.803; O 1.209 1.692 -1.477; C 2.597 1.891 -1.281; H 1.160 3.062 -3.017; H -0.223 1.948 -2.901; H 1.339 1.358 -3.515; H 2.850 1.562 -0.278; H 2.840 2.952 -1.393; H 3.173 1.310 -2.007"}}, {"species": "YCp3", "name": "tris(cyclopentadienyl)yttrium", "formula": "C15H15Y", "spin": "singlet", "starts_relaxed": {"by the learned potential": 32, "by DFT, until clearly higher": 1}, "in_PBE0-D3(BJ)": {"bonds_to_the_centre": [{"ligand": "Cp", "count": 3, "binds": "by 5 of its 5 possible donor atoms", "distances_Å": {"Y–C": [2.656, 2.656, 2.673, 2.674, 2.71]}, "sum_of_those_bonds'_orders": 0.99, "ligand's_intrinsic_charge_e": -0.42}], "angles_degrees": {"Cp–Y–Cp": [120]}, "centre's_charge_e": {"intrinsic": 1.26, "Bader": 1.95}, "dipole_moment_D": 0.0, "highest_filled_level_eV": -5.59, "orbital_gap_eV": 4.24, "zero_point_energy_kJ_per_mol": 661.1, "entropy_at_298_K_J_per_mol_K": 484, "strongest_harmonic_infrared_bands_[cm⁻¹,km/mol]": [[229, 22], [281, 79], [793, 476], [804, 174], [1041, 89]], "atoms_Å": "Y 0.000 0.000 0.000; C 0.052 1.535 2.188; C -0.805 2.228 1.315; C -0.048 2.664 0.214; C 1.295 2.279 0.428; C 1.357 1.582 1.646; H -0.228 1.089 3.132; H -1.864 2.375 1.453; H -0.419 3.237 -0.625; H 2.125 2.491 -0.228; H 2.243 1.162 2.096; C -2.144 -0.526 -1.505; C -2.591 0.342 -0.482; C -2.529 -0.355 0.735; C -2.044 -1.657 0.468; C -1.835 -1.766 -0.918; H -2.096 -0.293 -2.560; H -2.926 1.358 -0.619; H -2.809 0.028 1.704; H -1.906 -2.444 1.195; H -1.474 -2.639 -1.436; C 1.263 -2.271 -0.556; C 2.141 -1.571 0.303; C 2.639 -0.459 -0.398; C 2.040 -0.441 -1.670; C 1.200 -1.574 -1.773; H 0.740 -3.185 -0.316; H 2.419 -1.867 1.305; H 3.338 0.268 -0.017; H 2.227 0.284 -2.449; H 0.621 -1.854 -2.639"}}, {"species": "Me2O", "name": "dimethyl ether", "formula": "C2H6O", "smiles": "COC", "spin": "singlet"}], "run_times": ["search over shapes, conformers and spins, with the learned potential OrbMol-v2, 3 runs (9 to 40 atoms): 13 to 389 s each on 4 vCPUs (AMD EPYC).", "PBE0-D3(BJ) relaxations and vibrations, in the DFT code, 2 runs (31 to 40 atoms): 228 to 1,042 s each on 16 vCPUs (AMD EPYC).", "single points in four functionals, with PBE0's charges and bond orders, in the DFT code, 2 runs (31 to 40 atoms): 197 to 385 s each on 16 vCPUs (AMD EPYC).", "PBE0-D3(BJ) relaxations and vibrations, in the DFT code (9 atoms): 11 s on 4 vCPUs (AMD EPYC).", "single points in four functionals, with PBE0's charges and bond orders, in the DFT code (9 atoms): 22 s on 4 vCPUs (AMD EPYC).", "PBE0 single points without and with spin–orbit coupling, in the DFT code, 2 runs (31 to 40 atoms): 23 to 58 s each on 16 vCPUs (AMD EPYC).", "CCSD(T) in a triple-zeta basis, and MP2 in a quadruple-zeta one, in the DFT code, 2 runs (31 to 40 atoms): 110 to 235 s each on one H200.", "PBE0 single points without and with spin–orbit coupling, in the DFT code (9 atoms): 4 s on 4 vCPUs (AMD EPYC).", "CCSD(T) in a triple-zeta basis, and MP2 in a quadruple-zeta one, in the DFT code (9 atoms): 9 s on 8 vCPUs (AMD EPYC).", "PBE0-D3(BJ) single points of the two unrelaxed fragments, in the DFT code (31 atoms): 26 s on 16 vCPUs (AMD EPYC)."]}